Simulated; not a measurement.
{"formula": "Mg3Bi", "space_group": "P6_3/mmc", "property": "plasma frequency and Fermi velocity", "method": {"name": "r²SCAN", "program": "The DFT code and BoltzTraP2 26.3.1", "known_error": "In our tests on 28 metals, its plasma frequencies missed the measured ones by 13% in the median and were mostly too high, most of all in the magnets Fe and FeSn, at 1.7 and 2.6 times the measured."}, "notes": ["BoltzTraP2 interpolated the bands from 624 irreducible k-points. The sums over the Fermi surface are at 300 K, without spin–orbit coupling. The plasma frequency is Drude's, unscreened. All electrons are taken to have one mean free path λ, which isn't calculated. Correlations that make electrons heavier are left out."], "caution": "The crystal's structure or ground state is in some doubt; see the notes after the results.", "values": {"plasma_frequency_eV": 5.86, "rms_fermi_velocity_1e5_m_per_s": 9.24, "resistivity_times_mean_free_path_1e-16_ohm_m2": 13.7, "lowest_plasma_frequency_eV": 5.33, "highest_plasma_frequency_eV": 6.78, "resistivity_times_mean_free_path_along_best_axis_1e-16_ohm_m2": 10.6, "resistivity_times_mean_free_path_along_worst_axis_1e-16_ohm_m2": 16.1}, "structure": {"cell": {"a": 6.387, "c": 5.456}, "sites": [["Mg", "6h", 0.8367, 0.6734, 0.25], ["Bi", "2c", "1/3", "2/3", 0.25]], "relaxed_in": "r²SCAN", "starting_structure": "a calculated one from the Alexandria database"}, "ground_state": {"method": "r²SCAN", "program": "dft", "energy_above_hull_meV_per_atom": 122, "magnetic_order": "none"}, "notes_on_the_results": {"notes": ["The plasma frequency is 5.33 eV in the ab plane and 6.78 along c, with a root mean square of 5.86. On their own k-mesh, these sums have 0.37 states per eV and atom at the Fermi level.", "The resistivity times λ is 16.1 × 10⁻¹⁶ Ω m² in the ab plane and 10.6 along c, with a harmonic mean of 13.7.", "The remaining notes are on the crystal's structure and ground state.", "Another structure of this formula, one from the Materials Project in space group Pm-3m, lies 29 meV per atom below the crystal."]}, "run_times": {"this_property": ["r²SCAN single point with band energies, 2 runs (8 atoms, 252 k-points): 14 s (bands at 50 k-points) and 15 s (bands at 112 k-points) on 4 vCPUs (Intel Xeon).", "r²SCAN single point with band energies, 5 runs (8 atoms, 252 k-points): from 13 s (bands at 243 k-points) to 15 s (bands at 320 k-points) on 16 vCPUs (Intel Xeon), summing to 69 s.", "BoltzTraP2, band interpolation and Boltzmann transport, 4 runs (8 atoms): from 10 s (5 bands, 50 irreducible k-points) to 20 s (6 bands, 243 irreducible k-points) on 4 vCPUs (AMD EPYC), summing to 60 s.", "Together these used 24 vCPU-minutes."]}}